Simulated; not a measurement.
{"formula": "Sr2Ni5Sn4", "space_group": "C2/m", "property": "electric field gradients and quadrupole couplings", "method": {"name": "r²SCAN", "program": "our DFT code", "known_error": "In our tests on 74 crystals, 83 quadrupole couplings of various elements lay typically 10% from the measured ones, and within 25% four times in five, though small ones can be far off."}, "notes": ["The gradients are for atoms at rest. Vzz is the tensor's principal value of largest size. A coupling is the size of eQVzz/h, for the isotope's tabulated quadrupole moment Q (Stone, IAEA, INDC(NDS)-0833, 2021). A site's number counts its element's sites in the structure's order.", "Spin–orbit coupling is left out, which can move the gradients at and beside Sn. In our tests it moved some heavy elements' by next to nothing, and Bi's in Bi₂Se₃ by over half."], "caution": "Some of these results are doubtful; see the notes after them.", "values": {"sites": {"Sr": {"Vzz_1e21_V_per_m2": 2.08, "asymmetry": 0.17, "isotope": "87Sr", "quadrupole_coupling_size_MHz": 15.3, "highest_NQR_line_MHz": 2.55}, "Ni1": {"Vzz_1e21_V_per_m2": -1.44, "asymmetry": 0.41, "Vzz_axis": "towards a neighbouring Ni", "isotope": "61Ni", "quadrupole_coupling_size_MHz": 5.62, "highest_NQR_line_MHz": 2.89}, "Ni2": {"Vzz_1e21_V_per_m2": -2.09, "asymmetry": 0.71, "Vzz_axis": "towards a neighbouring Ni", "isotope": "61Ni", "quadrupole_coupling_size_MHz": 8.2, "highest_NQR_line_MHz": 4.43}, "Ni3": {"Vzz_1e21_V_per_m2": -1.36, "asymmetry": 0.63, "Vzz_axis": "along b", "isotope": "61Ni", "quadrupole_coupling_size_MHz": 5.33, "highest_NQR_line_MHz": 2.83}, "Sn1": {"Vzz_1e21_V_per_m2": 19.4, "asymmetry": 0.02}, "Sn2": {"Vzz_1e21_V_per_m2": -7.27, "asymmetry": 0.34}}}, "structure": {"cell": {"a": 12.778, "b": 4.207, "c": 9.23, "beta": 113.45}, "sites": [["Sr", "4i", 0.311, 0, 0.3407], ["Ni", "2a", 0, 0, 0], ["Ni", "4i", 0.1424, 0, 0.8901], ["Ni", "4i", 0.4822, 0, 0.7992], ["Sn", "4i", 0.0411, 0, 0.3537], ["Sn", "4i", 0.3506, 0, 0.9434]], "relaxed_in": "r²SCAN", "starting_structure": "a guess, made by putting other elements into a known structure and scaling its cell"}, "ground_state": {"method": "r²SCAN", "program": "our DFT code", "energy_above_hull_meV_per_atom": 48, "magnetic_order": "none"}, "notes_on_the_results": {"notes": ["By Löwdin's projections, Ni1's d orbitals hold 8.90 electrons, and dxy + dx²−y² − (dxz + dyz)/2 − dz² is +0.08, with z along the axis of Vzz; Ni2's d orbitals hold 8.96 electrons, and dxy + dx²−y² − (dxz + dyz)/2 − dz² is +0.02, with z along the axis of Vzz; Ni3's d orbitals hold 8.93 electrons, and dxy + dx²−y² − (dxz + dyz)/2 − dz² is +0.04, with z along the axis of Vzz. These counts move charge from anions to cations, so they compare only between sites with like neighbours, and to about 0.03 electron. A positive imbalance makes Vzz more positive, but uneven p orbitals, which aren't counted, often outweigh it.", "The gradient at Ni1, Ni2 and Ni3 is less sure than the known error says. In our repeats of gradients over 0.3 × 10²¹ V/m² that passed our other checks, our DFT code's and VASP's sizes differed by over a quarter at 17 of 48 sites of Ni and 12 of 44 of Ir, against 4% of all others.", "At Sr, Sn1 and Sn2, a coarser mesh of k-points may change the gradient by up to a quarter, or by 0.04 × 10²¹ V/m² where it is small.", "The remaining notes are on the crystal's structure and ground state.", "The crystal's relaxation moved far from the starting structure."]}, "run_times": {"this_property": ["Our DFT code, r²SCAN single point with electric field gradients, 2 runs (11 atoms): 18 s (432 k-points) and 28 s (864 k-points) on 16 vCPUs (AMD EPYC).", "Our DFT code, r²SCAN single point (11 atoms, 432 k-points): 21 s on 16 vCPUs (AMD EPYC).", "Together these used 18 vCPU-minutes."]}}